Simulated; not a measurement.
{"formula": "KZn2(BO3)Cl2", "space_group": "R32", "property": "point defect", "of": {"defect": "Pm on Zn's site"}, "method": {"name": "r²SCAN supercell at one k-point, searched from several starting structures in PBEsol, corrected for its size, and set against HSE06's band edges, with the 4f electrons of Pm held in the core, as many as Pm³⁺ has", "program": "VASP 6.6.1, with our DFT code for the band edges and the permittivity, and pydefect 0.10.1 for the correction", "known_error": "This sort of defect wasn't checked systematically, but donors' levels deeper than 0.1 eV were 0.4 eV from measured ones on average, and anion vacancies' 0.6 eV; any level at which the 4f shell of Pm gains or loses an electron is missing, and so is any charge that needs one; formation energies were 0.5 eV off for Schottky and Frenkel pairs, nearly all in halides, and a like calculation of neutral oxygen vacancies was 0.8 eV off."}, "notes": ["Charges from +1 to −1 were calculated, in a supercell of 54 atoms whose images lie 9.9 Å apart. There, at one mean-value k-point, away from Γ, VASP relaxed eleven defect structures with PBEsol, and then, with r²SCAN, the best at each charge that the defect held. A relaxation stops, often at its first step in the second functional, once it is predicted to gain under 4 meV more in the first or 8 meV in the second, and that gain is counted. One that runs out of steps may have up to 50 meV left. The size correction (after Kumagai and Oba) uses a static permittivity of 4.6 to 5.6 by axis.", "The remaining notes are on the crystal's structure and ground state.", "The gap in r²SCAN is typically 20 to 30% too narrow, by our tests."], "caution": "Some of these results are doubtful; see the notes after them.", "values": {"host_band_gap_eV": 5.59, "stable_charges": [1, 0], "further_charges_may_be_stable": true, "transition_levels": [{"charges": "+1/0", "above_valence_band_eV": null, "below_conduction_band_eV": null}], "formation_energy_with_fermi_level_at_valence_band_top_eV": {"+1": -1.45, "0": null}, "formation_energy_with_fermi_level_in_mid_gap_eV": 1.34, "growth_for_these_energies": {"favours_the_defect": "most", "chemical_potentials_from_elements_at_0_K_eV": {"Pm": -4.9, "Zn": 0.0}, "in_equilibrium_with": ["elemental Zn", "solid K₂ZnCl₄", "solid PmBO₃ (structure by analogy)"]}, "unpaired_electrons_outside_4f_shells": {"+1": 0, "0": 1}}, "structure": {"cell": {"a": 4.948, "c": 26.383}, "sites": [["K", "3a", 0, 0, 0], ["Zn", "6c", 0, 0, 0.1944], ["B", "3b", 0, 0, 0.5], ["O", "9e", 0.2774, 0, 0.5], ["Cl", "6c", 0, 0, 0.2798]], "relaxed_in": "r²SCAN", "starting_structure": "a calculated one from the Materials Project"}, "ground_state": {"method": "r²SCAN", "program": "our DFT code", "energy_above_hull_meV_per_atom": 0, "magnetic_order": "none"}, "notes_on_the_results": {"notes": ["Aligned by the mean electrostatic potential, HSE06's valence-band top lies 0.91 eV below r²SCAN's, and its conduction-band bottom 0.34 eV above r²SCAN's, whose gap is 4.34 eV with the supercell's settings. Unless it is said below, a deep level stays put while those edges move, so its depth changes by that edge's shift.", "It isn't known whether the defect can turn negative.", "At a charge of +1, it has 3 O at 2.20 Å and 1 Cl at 2.63 Å, where Zn had 3 O at 1.95 Å and 1 Cl at 2.25 Å, and lies 0.3 Å off the site. At a charge of 0 the defect has the localised electron. 36% of its orbital is on one Zn, with 27% in all on three O, 13% on another Zn and 10% on one Cl nearby. The first Zn's 3 bonds to O, of 1.92 to 1.98 Å, lengthen by between 0.06 and 0.53 Å, and its bond to Cl, of 2.21 Å, lengthens by 0.09 Å. The Zn moves 0.48 Å relative to those neighbours.", "The following capture's numbers are only for information, and aren't settled, since the energy of one of its two charges isn't. At a charge of 0 the defect can capture a hole from the valence-band top, which frees 4.37 eV. The atoms then move, by 9.1 amu^½ Å in mass-weighted distance, and give 2.24 eV to phonons, so the emission peaks at 2.13 eV. Of that relaxation, 0.30 eV is the correction for the cell's size, mostly for the ions' polarisation beyond it. The motion and its forces are only those within the cell. By the forces that set off that motion, the phonons' mean energy is 40 meV, and so the Huang–Rhys factor is 56. That makes the band 0.71 eV wide at half its height in the cold, and 0.88 eV at 300 K. The two states' parabolas cross 0.50 eV up, which is the classical barrier to capture without light. Any error in HSE06's gap passes into these energies.", "The 4f electrons of Pm are held in the core, so any band edge, level or trapping that they would bring is left out. At a charge of −1 the extra electrons spread widely from each of the search's usual starting structures that settled in PBEsol, whose conduction band lies too low. So four distorted starting structures were relaxed again at a k-point where that band lies 0.79 eV higher. The lowest structure that kept those electrons localised was relaxed in r²SCAN at the usual k-point, but gave no such state there. A DX centre isn't ruled out.", "At a charge of 0 the electron is loosely trapped. In our tests such ones came out up to 1.1 eV deeper than in HSE06, so that charge's energy and levels aren't settled.", "These numbers aren't settled, and are only for information. With the Fermi level at the valence-band top, the formation energy came out at 2.92 eV at a charge of 0. A localised carrier's energy is from an orbital of the distorted cell without it, and moves with its band edge from r²SCAN to HSE06. Counted from the valence-band top, the runs put the level (+1/0) at 4.37 eV.", "Cl₂ and O₂ are taken as no richer than at 1000 K and 1 bar, and all else is at 0 K. With the Fermi level less than 1.45 eV above the valence-band top its energy is below zero, so it would form until it had pushed the Fermi level back.", "Only the nearest neighbours are listed, so longer bonds may be left out. HSE06 often makes so wide a gap too narrow, by a few tenths of an eV or, in the widest, by over 2 eV, so levels may lie further from one edge or both than is given, and one just inside the true gap may be missed. The edges' error also passes into the formation energies of charged states, and of those with a shallow or localised carrier."]}, "run_times": {"this_property": ["Our DFT code, r²SCAN single point (9 atoms, 50 k-points): 5 s on 4 vCPUs (AMD EPYC).", "Our DFT code, HSE06 single point with band energies (9 atoms, 32 k-points, bands at 1 k-point): 23 s on 16 vCPUs (AMD EPYC).", "Our DFT code, r²SCAN single point with band energies (9 atoms, 108 k-points, bands at 4 k-points): 5 s on 4 vCPUs (AMD EPYC).", "Our DFT code, r²SCAN DFPT Γ-point phonons, permittivity and Born charges with their ground state (9 atoms, 50 k-points, further k-points of its own for the field's response): 16 s on 16 vCPUs (AMD EPYC).", "pydefect, finite-size charge corrections, 16 runs: 2 to 4 s each on 4 vCPUs, summing to 43 s.", "Its runs, timed or not, include those on the perfect crystal, and any on an element, but not those behind its hull of competing phases."]}}